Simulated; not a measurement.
{"formula": "HfO2", "space_group": "P4_2/mnm", "property": "point defect", "of": {"defect": "interstitial Li"}, "method": {"name": "HSE06 supercell at one k-point, with the atoms held where r²SCAN left them after a search in PBEsol, and corrected for its size", "program": "VASP 6.6.1, with our DFT code for the band gap and the permittivities, and pydefect 0.10.1 for the correction"}, "notes": ["Charges from +1 to −1 were calculated, in a supercell of 72 atoms whose images lie 9.7 Å apart. There, at one mean-value k-point, away from Γ, VASP relaxed nine defect structures with PBEsol, and then, with r²SCAN, the best at each charge that the defect held. A relaxation stops, often at its first step in the second functional, once it is predicted to gain under 4 meV more in the first or 8 meV in the second, and that gain is counted. One that runs out of steps may have up to 50 meV left. The size correction (after Kumagai and Oba) uses a static permittivity of 25 to 29 by axis.", "Only the nearest neighbours are listed, so longer bonds may be left out.", "The remaining notes are on the crystal's structure and ground state.", "The gap in r²SCAN is typically 20 to 30% too narrow, by our tests."], "caution": "Some of these results are doubtful; see the notes after them.", "structure": {"cell": {"a": 4.838, "c": 3.22}, "sites": [["Hf", "2a", 0, 0, 0], ["O", "4f", 0.3051, 0.3051, 0]], "relaxed_in": "r²SCAN", "starting_structure": "a calculated one from the Materials Project"}, "values": {"host_band_gap_eV": 5.63, "stable_charges": [1, 0], "further_charges_may_be_stable": true, "transition_levels": [{"charges": "+1/0", "above_valence_band_eV": null, "below_conduction_band_eV": null}]}, "ground_state": {"method": "r²SCAN", "program": "our DFT code", "energy_above_hull_meV_per_atom": 41, "magnetic_order": "none"}, "notes_on_the_results": {"notes": ["VASP then ran HSE06 on two of the defect's structures and on the perfect cell, with the atoms held. Those are the states that were stable in r²SCAN or might become so, and the hybrid hasn't tested any other charge. The valence-band top is the perfect cell's highest level, moved by r²SCAN's step from its k-point to the true top, and the gap of 5.6 eV is HSE06's by our DFT code. These values leave out spin–orbit coupling, which hardly changes the ground state's gap.", "As the Fermi level rises through the gap, the defect's charge goes from +1 to 0. (+1/0) isn't settled: at a charge of 0, the study in r²SCAN, with self-interaction taken out, traps its electron, and the hybrid binds it less than that study does, and by under 0.6 eV if at all, on a structure from that study. It isn't known whether the defect can turn negative.", "Counting from the valence-band top, the study from r²SCAN's energies, in the same gap, has (+1/0) at 5.30 eV. That study's energy at a charge of 0 isn't plain r²SCAN's, whose self-interaction tends to spread a carrier. The trapped electron's energy is taken from its orbital, as calculated in the same structure without that carrier.", "At a charge of +1, it has 4 O at 1.87 Å.", "With self-interaction taken out, the study in r²SCAN traps an electron 0.34 eV from the conduction-band bottom, at a charge of 0. Methods can differ by half an eV or more on such a carrier, even on one structure.", "These further numbers aren't settled. A state at a charge of 0 isn't counted, since a carrier is bound less than in r²SCAN with its self-interaction taken out. If it is counted, then by HSE06's own states, at +1 and 0, (+1/0) lies 0.07 eV below the conduction-band bottom.", "No starting structure put a second electron into the first one's distortion, so a state with two may lie lower than any here, which would deepen its level or add one.", "HSE06 often makes so wide a gap too narrow, by a few tenths of an eV or, in the widest, by over 2 eV, so levels may lie further from one edge or both than is given, and one just inside the true gap may be missed.", "The remaining notes are on the crystal's structure and ground state.", "The crystal lies 41 meV per atom above another structure of this formula, a measured one (COD 1528988) in space group P2_1/c."], "on_the_method": {"known_error": "This sort of defect wasn't checked systematically, but donors' levels deeper than 0.1 eV were 0.3 eV from measured ones on average, and anion vacancies' 0.5 eV."}}, "run_times": {"this_property": ["Our DFT code, r²SCAN single point (6 atoms, 175 k-points): 6 s on 4 vCPUs (Intel Xeon).", "Our DFT code, HSE06 single point with band energies (6 atoms, 64 k-points, bands at 1 k-point): 12 s on 16 vCPUs (Intel Xeon).", "Our DFT code, r²SCAN single point with band energies (6 atoms, 250 k-points, bands at 4 k-points): 4 s on 4 vCPUs (Intel Xeon).", "Our DFT code, r²SCAN DFPT Γ-point phonons, permittivity and Born charges with their ground state (6 atoms, 175 k-points, further k-points of its own for the field's response): 26 s on 4 vCPUs (Intel Xeon).", "pydefect, finite-size charge corrections, 13 runs: 2 to 3 s each on 4 vCPUs (AMD EPYC), summing to 28 s.", "Its runs, timed or not, include those on the perfect crystal, and the semilocal search for the defect's structures."]}}